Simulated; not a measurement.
{"formula": "Ba2As3O6Br", "space_group": "P2_1/m", "property": "refractive index and optical absorption", "method": {"name": "r²SCAN by independent particles, moved to HSE06's gap, without excitons, local fields, phonons or spin–orbit coupling", "program": "dft", "known_error": "In our tests on 54 crystals with direct gaps over 1.2 eV, it missed the refractive index measured below the gap by 3% on average, while Abbe numbers were about a quarter too high, and absorption near the edge was often only half the measured."}, "notes": ["Coordinates of k are in the reciprocal axes of the conventional cell.", "The remaining notes are on the crystal's structure and ground state.", "The gap in r²SCAN is typically 20 to 30% too narrow, by our tests."], "values": {"refractive_index_at_long_wavelengths": 1.85, "electronic_permittivity": 3.42, "refractive_index_at_589_nm": 1.89, "refractive_index_at_589_nm_by_polarisation": {"at 47° from c": 1.85, "at 30° from a": 1.9, "along b": 1.91}, "birefringence_at_long_wavelengths": 0.055, "birefringence_at_589_nm": 0.06, "abbe_number": 31, "onset_of_direct_absorption_at_1_per_μm_eV": 4.95, "onset_above_band_gap_eV": 0.17, "onset_of_direct_absorption_at_10_per_μm_eV": 5.27, "direct_absorption_at_589_nm_per_μm": 0, "efficiency_of_an_ideal_solar_cell_0.5_μm_thick_by_direct_absorption_percent": 0.0}, "structure": {"cell": {"a": 8.35, "b": 5.464, "c": 11.245, "beta": 106.81}, "sites": [["Ba", "2e", 0.0797, 0.25, 0.2115], ["Ba", "2e", 0.1629, 0.25, 0.614], ["As", "2e", 0.5999, 0.25, 0.8393], ["As", "2e", 0.6082, 0.25, 0.1772], ["As", "2e", 0.7174, 0.25, 0.5831], ["O", "2e", 0.7574, 0.25, 0.7631], ["O", "2e", 0.8023, 0.25, 0.2815], ["O", "4f", 0.145, 0.5118, 0.413], ["O", "4f", 0.4764, 0.0048, 0.7483], ["Br", "2e", 0.1764, 0.25, 0.9368]], "relaxed_in": "r²SCAN", "starting_structure": "a guess, made by putting other elements into another crystal's structure, and relaxing or resizing it with learned potentials"}, "ground_state": {"method": "r²SCAN", "program": "dft", "energy_above_hull_meV_per_atom": 0, "magnetic_order": "none"}, "notes_on_the_results": {"notes": ["Every transition is moved up by 0.79 eV, which makes the least direct gap 4.92 eV, as in HSE06. The band gap in HSE06 is 4.78 eV, and without phonons nothing is absorbed between the two.", "The transition across r²SCAN's least direct gap, at the zone-boundary point k = (0, 0, 0.5), is weak: its Kane energy 2|p|²/m is 0.62 eV, as a mean over polarisations. The first transition at that point whose mean Kane energy is 1 eV or more lies 0.43 eV higher.", "Some polarisation reaches 1 per μm at 4.92 eV, and at 5.06 eV all of them do, a spread of 0.13 eV. The first polarisation lies at 5° from c and the last nearly perpendicular to the bc plane, 77° apart.", "Up to 12 eV, the mean ε₂, smoothed by 0.1 eV, has peaks of 1.5 at 5.5 eV, 4.1 at 6.4 eV, 3.7 at 7.2 eV and 4.2 at 9.4 eV.", "The onsets share the error of HSE06's gap. In our tests on crystals other than halides to which it gave 4 to 6 eV, HSE06 missed 14 measured band gaps by 0.4 eV on average, nearly always too narrow, and 28 edges of absorption by as much, either way."]}, "run_times": {"this_property": ["HSE06 single point with band energies (24 atoms, 12 k-points, bands at 8 k-points): 36 s on 16 vCPUs (Intel Xeon).", "r²SCAN single point with independent-particle optics (24 atoms, 36 k-points, 18-point k-mesh for the optics, 222 bands, k·p interpolation between the k-points): 2.8 min on 4 vCPUs (Intel Xeon).", "r²SCAN single point with independent-particle optics (24 atoms, 36 k-points, 1 k-point for the optics, 70 empty bands): 58 s on 4 vCPUs (Intel Xeon).", "Together these used 25 vCPU-minutes."]}}